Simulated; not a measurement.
{"formula": "KW2O5(AsO4)", "space_group": "P2_12_12_1", "property": "relaxed structure and formation energy", "method": {"name": "r²SCAN", "program": "dft", "known_error": "On oxides and halides in our tests, it missed measured formation enthalpies by 0.07 eV per atom and volumes by 1% on average. Its competing phases and elements may have used any of our builds. Put on one zero, their energies agreed within 0.13 meV per atom in nine of ten, but about one magnetic run in fifty ended in another state."}, "notes": ["A learned potential took the relaxation's first steps, and DFT finished it. No distortion of lower symmetry was looked for, except any that an order of spins or orbitals brings, so the crystal may be unstable against one.", "The values with spin–orbit coupling rest on a further run, with no atom moved. All the others leave it out.", "The hull is built from a list of measured and predicted phases of these elements, in the same method. Most of those were relaxed by a learned potential and then loosely by DFT, which in a few left the potential's cell as it was.", "In our tests the cohesive energies of 22 transition metals missed by 0.4 eV per atom on average, and a compound carries its elements' errors in proportion.", "A label such as W1 counts that element's sites, in the structure's order.", "The formation energy is relative to bcc K, bcc W, black As (not its usual form) and O₂ molecules.", "Our list of phases has no other structure of this formula, so none was compared.", "The gap in r²SCAN is typically 20 to 30% too narrow, by our tests."], "values": {"formation_energy_eV_per_atom": -2.086, "energy_above_hull_meV_per_atom": 0, "cohesive_energy_eV_per_atom": 5.57, "band_gap_eV": 2.53, "gap_is_direct": true, "least_direct_gap_eV": 2.53, "density_g_per_cm3": 5.37, "volume_Å3_per_atom": 14.87, "magnetic_order": "none", "formation_energy_with_spin_orbit_eV_per_atom": -2.077, "band_gap_with_spin_orbit_eV": 2.5, "least_direct_gap_with_spin_orbit_eV": 2.5, "dimensions_of_bonding": 3, "is_polar": false, "nearest_neighbours_Å": {"As–O": 1.66, "W–O": 1.71, "K–O": 2.64}, "neighbours": {"K": "9 O at 2.64 to 3.50 Å [1 more O at 3.88 Å]", "W1 and W2": "6 O at 1.71 to 2.18 Å [WO₆ octahedron, uneven bonds, angles 79 to 100°]", "As": "4 O (1 at 1.66, 1 at 1.67 and 2 at 1.70 Å) [AsO₄ tetrahedron, angles 105 to 115°]", "O1": "1 W at 1.71 Å and 1 K at 2.64 Å", "O2 and O8": "1 As at 1.66 to 1.67 Å, 1 W at 2.17 to 2.18 Å (As–O–W 128 to 130°) and 1 K at 2.76 Å", "O3 and O4": "1 As at 1.70 Å, 1 W at 1.95 to 2.02 Å (As–O–W 128 to 154°) and 1 K at 3.34 to 3.50 Å", "O5": "2 W at 1.84 and 1.99 Å (150° apart) and 1 K at 2.81 Å", "O6": "2 W at 1.88 and 1.93 Å (139° apart)", "O7": "2 W at 1.84 and 2.00 Å (156° apart) and 1 K at 3.16 Å", "O9": "1 W at 1.72 Å and 2 K at 2.75 and 2.95 Å"}, "shortest_distances_of_other_pairs_Å": {"W–W": 3.56, "K–W": 3.62, "K–As": 3.74}, "lowest_mixture_of_other_formulas": [{"formula": "KWO2(AsO4)", "space_group": "Pnma", "share_of_atoms": 0.692, "formation_energy_eV_per_atom": -1.972, "structure_is_by_analogy": true}, {"formula": "WO3", "space_group": "Pbcn", "share_of_atoms": 0.308, "formation_energy_eV_per_atom": -2.313, "structure_is_from": "the Materials Project"}], "energy_above_that_mixture_meV_per_atom": -10}, "measured": ["Measured at an unlisted temperature: a = 4.975 Å, b = 9.178 Å and c = 16.682 Å (Alekseev et al., Journal of Solid State Chemistry, 2013; COD 1562583). The relaxed volume is 1.6% larger. In the measured cell, the relaxed fractional coordinates put every atom within 0.06 Å of its measured place.", "Measured: density 5.457 g/cm³ (orthorhombic, calculated from X-ray cell).", "Measured: volume 14.65 Å³/atom (293 K, diffraction)."], "structure": {"cell": {"a": 4.987, "b": 9.242, "c": 16.783}, "sites": [["K", "4a", 0.2253, 0.0491, 0.4084], ["W", "4a", 0.121, 0.0659, 0.6657], ["W", "4a", 0.1482, 0.6347, 0.4485], ["As", "4a", 0.1509, 0.2712, 0.2238], ["O", "4a", 0.0181, 0.7031, 0.8892], ["O", "4a", 0.0236, 0.2933, 0.1329], ["O", "4a", 0.0826, 0.8182, 0.2067], ["O", "4a", 0.0856, 0.6129, 0.7341], ["O", "4a", 0.1263, 0.2163, 0.9778], ["O", "4a", 0.1538, 0.4263, 0.8595], ["O", "4a", 0.1594, 0.016, 0.0903], ["O", "4a", 0.2356, 0.1008, 0.2465], ["O", "4a", 0.2485, 0.5029, 0.5142]], "relaxed_in": "r²SCAN", "before_relaxation": {"source": "a measured one from the Crystallography Open Database", "space_group": "P2_12_12_1", "cell": {"a": 4.975, "b": 9.178, "c": 16.682}, "sites": [["K", "4a", 0.2226, 0.0482, 0.4073], ["W", "4a", 0.1247, 0.0687, 0.665], ["W", "4a", 0.1534, 0.6354, 0.4475], ["As", "4a", 0.1519, 0.2684, 0.2239], ["O", "4a", 0.0153, 0.7057, 0.8903], ["O", "4a", 0.0273, 0.2914, 0.1325], ["O", "4a", 0.0803, 0.8129, 0.2059], ["O", "4a", 0.0829, 0.6169, 0.7337], ["O", "4a", 0.1261, 0.2145, 0.9769], ["O", "4a", 0.1548, 0.4276, 0.8584], ["O", "4a", 0.1604, 0.0127, 0.0891], ["O", "4a", 0.2349, 0.0956, 0.2458], ["O", "4a", 0.2493, 0.5027, 0.5134]]}}, "notes_on_the_results": {"notes": ["Through its 6 O, W1 shares corners with 2 W (W–O–W 139 to 156°) and 3 As. Through its 6 O, W2 shares corners with 4 W (W–O–W 139 to 156°) and 1 As. Through its 4 O, As shares corners with 4 W. That count leaves out K.", "The relaxed crystal is itself among the listed phases, one from the Materials Project, and the Materials Project or the COD lists a sample in its space group.", "No moments survive from a start with parallel spins.", "The band gap is direct, at Γ."]}, "run_times": {"relaxation_and_ground_state": ["The learned potential PET-MAD, first guess at the structure, which DFT may not use (52 atoms): 15 s on 4 vCPUs (Intel Xeon).", "r²SCAN single point, 2 runs (52 atoms): 18 s (12 k-points, spin-polarised) and 34 s (60 k-points) on 16 vCPUs (AMD EPYC).", "r²SCAN single point (52 atoms, 8 k-points): 27 s on 4 vCPUs (AMD EPYC).", "r²SCAN relaxation (52 atoms, 12 k-points, 8 steps): 30 s on 16 vCPUs (AMD EPYC).", "r²SCAN single point with band energies, 2 runs (52 atoms, 12 k-points): 14 s (bands at 4 k-points) and 42 s (bands at 36 k-points) on 16 vCPUs (AMD EPYC).", "r²SCAN+SOC single point with band energies (52 atoms, 8 k-points, bands at 10 k-points): 70 s on 16 vCPUs (Intel Xeon).", "Together these used 58 vCPU-minutes."]}}